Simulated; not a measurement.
{"formula": "C13H14N3O4P", "space_group": "C2", "property": "effective masses", "method": {"name": "r²SCAN+rVV10 without spin–orbit coupling or phonons, as the bare bands' conductivity masses, averaged over each edge's carriers at 300 K", "program": "The DFT code and BoltzTraP2 26.3.1"}, "notes": ["A carrier's mass is the harmonic mean over directions.", "The distance to the next band is the least at one k-point, among the states within 0.1 eV of the edge.", "A density-of-states mass gives the effective density of states at 300 K, and can lie under the conductivity mass where a band isn't parabolic.", "Values are capped at 50 mₑ. A heavier mass is only rough, and the interpolation's noise can make it far too light.", "The remaining notes are on the crystal's structure and ground state.", "In a crystal of molecules, the gap in r²SCAN+rVV10 was typically 35 to 45% narrower than by G₀W₀ in our tests."], "structure": {"cell": {"a": 17.397, "b": 10.15, "c": 7.644, "beta": 110.23}, "sites": [["C", "4c", 0.0068, 0, 0.2613], ["C", "4c", 0.0884, 0.9976, 0.3983], ["C", "4c", 0.1076, 0.0806, 0.9465], ["C", "4c", 0.1189, 0.9459, 0.9249], ["C", "4c", 0.1171, 0.1152, 0.4967], ["C", "4c", 0.1414, 0.8864, 0.4319], ["C", "4c", 0.1691, 0.1582, 0.0672], ["C", "4c", 0.1921, 0.8828, 0.0201], ["C", "4c", 0.195, 0.1253, 0.6262], ["C", "4c", 0.2211, 0.9008, 0.5627], ["C", "4c", 0.2424, 0.0949, 0.1622], ["C", "4c", 0.2473, 0.0165, 0.6589], ["C", "4c", 0.254, 0.9602, 0.1383], ["H", "4c", 0.0015, 0.202, 0.8202], ["H", "4c", 0.0405, 0.8062, 0.737], ["H", "4c", 0.0579, 0.4284, 0.3686], ["H", "4c", 0.0615, 0.5748, 0.8757], ["H", "4c", 0.0636, 0.7378, 0.2857], ["H", "4c", 0.0761, 0.1991, 0.4725], ["H", "4c", 0.1624, 0.6965, 0.3849], ["H", "4c", 0.1601, 0.2623, 0.0853], ["H", "4c", 0.2, 0.7785, 1.0021], ["H", "4c", 0.187, 0.4175, 0.7839], ["H", "4c", 0.1917, 0.5214, 0.2373], ["H", "4c", 0.2147, 0.2162, 0.7025], ["H", "4c", 0.207, 0.6502, 0.7426], ["H", "4c", 0.2376, 0.3173, 0.4136], ["P", "2a", 0, 0.4358, 0], ["P", "2b", 0, 0.5688, 0.5], ["O", "4c", 0.0322, 0.3552, 0.177], ["O", "4c", 0.0354, 0.6487, 0.6776], ["O", "4c", 0.0718, 0.4778, 0.4904], ["O", "4c", 0.0727, 0.5282, 0.9978], ["N", "4c", 0.0292, 0.1099, 0.8291], ["N", "4c", 0.0466, 0.8995, 0.7964], ["N", "4c", 0.1218, 0.7705, 0.3366]], "relaxed_in": "r²SCAN+rVV10", "starting_structure": "a measured one from the Crystallography Open Database"}, "values": {"electron_mass_mₑ": 11, "electron_masses_by_direction_mₑ": {"along c": 3.6, "normal to the bc plane": "over 50", "along b": "over 50"}, "electron_density_of_states_mass_mₑ": 11, "effective_density_of_conduction_states_at_300_K_per_cm3": 9e+20, "conduction_bottom_at": "Γ", "distance_to_the_next_conduction_band_eV": 0.14, "hole_mass_mₑ": 26, "hole_masses_by_direction_mₑ": {"along c": 9.0, "normal to the bc plane": "over 50", "along b": "over 50"}, "hole_density_of_states_mass_mₑ": 15, "effective_density_of_valence_states_at_300_K_per_cm3": 1.4e+21, "valence_top_at": "Γ", "distance_to_the_next_valence_band_eV": 0.0}, "ground_state": {"method": "r²SCAN+rVV10", "program": "dft", "energy_above_hull_meV_per_atom": 148, "magnetic_order": "none"}, "notes_on_the_results": {"notes": ["Electrons, whose edge lies at Γ: 3.60 mₑ along c, 920 normal to the bc plane and 2900 along b, with a harmonic mean of 10.7. Their density-of-states mass, with all bands and valleys, is 10.9 mₑ. At the edge's own wavevector, the next band lies 0.31 eV higher. Among the states within 0.1 eV of the edge, that vertical distance falls to about 0.14 eV.", "Holes, whose edge lies at Γ: 8.99 mₑ along c, 250 normal to the bc plane and 520 along b, with a harmonic mean of 25.6. Their density-of-states mass, with all bands and valleys, is 14.7 mₑ. At the edge's own wavevector, the next band lies 0.18 eV lower. Among the states within 0.1 eV of the edge, that vertical distance falls to zero."], "on_the_method": {"known_error": "We have no test on crystals of molecules or on bands as narrow as its electrons' and holes', whose masses depend strongly on the functional, and whose real carriers often hop as small polarons."}}, "run_times": {"this_property": ["r²SCAN+rVV10 single point with band energies, 6 runs (70 atoms, 24 k-points): from 22 s (bands at 1 k-point) to 3.8 min (bands at 320 k-points) on 16 vCPUs, summing to 9.6 min.", "BoltzTraP2, band interpolation and Boltzmann transport (70 atoms, 4 bands, 186 irreducible k-points): 3 s on 4 vCPUs (AMD EPYC).", "Together these used 2.6 vCPU-hours."]}}